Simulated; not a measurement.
{"material": "amorphous SiO₂/largely crystalline HfO₂ with an oxide layer of Ge", "family": "dipole layers between amorphous silica and largely crystalline hafnia", "design": {"dopant": "Ge", "codopant": null, "share": 50}, "added_cations_1e14_per_cm2": {"Ge": 7.26}, "method": "Learned potentials made this structure. NEP89 quenched the two films, and PET-MAD relaxed them, and then, with every mass set to 25 u, melted the middle of the stack at 5000 K, held it at 3200 K for 4.5 ps, cooled it to 1400 K in 9 ps and then to 100 K, and relaxed it. r²SCAN at 500 eV (PAW, Γ point, dipole correction) then relaxed it for up to 12 steps, towards 0.12 eV/Å. Atoms tagged 0 stayed where the potentials put them, and those tagged 2 moved as one body. The undoped stacks' and crystalline oxides' values were calculated beforehand in the DFT code, with the same PAW files. A threshold shift is the vacuum step of a blank, which is the same stack with a layer of HfO₂, less this stack's.", "check_against_measurements": "This method missed its check: for six elements, differences between mean shifts were 0.32 V off, where 0.25 was allowed and predicting no change gives 0.44. That supports a large change's direction, and not its size. The other quantities are unchecked. No measured shift was compared for Ge.", "limits": "There is no silicon channel, gate metal or fixed charge, and the layer was put at the interface by hand. The potentials have no explicit long-range electrostatics. PET-MAD's energies favour large dipoles more than r²SCAN's do, so it probably exaggerates differences between layers. The slab's free faces can set its gap. The melt's height is fixed by an assumed volume for each oxide, which the added thickness mostly repeats.", "note": "This is one small glass. Its step scatters from glass to glass by 0.6 to 1.2 V, depending on the layer, so only the mean of many is a prediction. A state's shares are as the DFT code divides it among the atoms, and another division would give other shares.", "zero_of_the_shifts": "The blank only adds HfO₂ to HfO₂, which should shift nothing, yet its vacuum step lies 0.26 ± 0.05 V from that of the stack with no layer, for an unknown cause. So the zero of these shifts is unsure by about that much, and those from the blank were mostly more negative than the measured ones.", "threshold_shift_of_all_cells_V": {"mean": 0.011, "standard_error": 0.078, "cells": 122, "mean_from_the_stack_with_no_layer": 0.277}, "r2SCAN": {"vacuum_step_hafnia_less_silica_eV": -0.161, "slab_gap_eV": 1.652, "highest_filled_state_shares": {"O": 0.95, "Si": 0.0, "Hf": 0.05, "Ge": 0.0}, "lowest_empty_state_shares": {"O": 0.57, "Si": 0.05, "Hf": 0.0, "Ge": 0.38}, "threshold_shift_V": -0.807, "largest_force_left_eV_per_angstrom": 0.066, "dopants": {"Ge": {"effective_coordination_number": 3.75, "oxygen_bond_angstrom": 1.746, "share_of_its_oxygens_on_Si": 0.28, "share_of_its_oxygens_on_Hf": 0.48}}, "Si_O_Si_bridges": 41, "oxygens_on_one_Si": 14, "O_O_bonds": 0}, "structure_from_the_learned_potentials": {"cell_angstrom": [10.5, 10.5, 29.0], "elements": "O O O Si O O Si O O Si Si Si O O Si Si O Si O Si O Si Si Si O O Si O Si O O O Si Si O O Si O O Si O O Si O O O O O O O O O O Si O Si Si O O Si O O O O O O O O Si O O O O Hf Hf O O O O O O O O Hf Hf O O Hf O O O Hf O O O O Hf Hf O O O O Hf O Hf O O O Hf O Hf Hf O O O O O Hf Hf Hf O O O Hf Hf O O Hf O Hf O O O Hf O Hf O O O O Hf O Hf O O O O O O O O O O O Ge Ge Ge O O Ge Ge Ge O Ge Ge O O O", "tags": "011011110011110001000010000011011101011110111101000011001110011110001010212112212221211212111111112222111222212212111221122122111222221121122211111111111111111111111111", "positions_angstrom": [[9.99, 1.163, 5.333], [6.279, 1.013, 10.838], [0.029, 7.95, 15.277], [6.334, 0.602, 7.123], [10.158, 8.074, 9.272], [7.491, 3.356, 13.731], [9.073, 3.632, 14.009], [3.41, 4.004, 17.694], [8.33, 4.993, 7.826], [7.31, 4.896, 9.09], [10.279, 1.824, 9.271], [4.907, 7.814, 9.936], [8.459, 9.874, 10.685], [0.461, 2.846, 10.357], [10.016, 8.405, 7.714], [2.273, 7.023, 6.943], [2.165, 5.665, 6.045], [5.888, 5.331, 11.362], [5.89, 4.426, 8.409], [10.462, 2.546, 6.122], [2.137, 4.033, 8.114], [7.879, 7.685, 5.9], [3.396, 3.881, 11.508], [8.198, 4.75, 6.209], [9.816, 9.944, 7.213], [5.176, 10.099, 6.571], [4.969, 8.501, 6.793], [7.59, 0.715, 6.104], [4.961, 1.271, 11.757], [8.201, 6.174, 9.79], [8.616, 7.689, 7.337], [3.611, 0.246, 8.826], [0.652, 2.998, 11.999], [9.712, 6.712, 10.072], [2.608, 6.528, 8.468], [6.904, 4.295, 10.6], [9.007, 10.452, 5.888], [2.016, 3.86, 12.327], [2.997, 4.821, 10.292], [7.558, 0.489, 9.947], [3.873, 0.005, 11.855], [3.49, 7.952, 6.348], [6.504, 5.53, 19.159], [9.647, 7.281, 11.599], [8.695, 1.657, 9.606], [7.563, 8.704, 13.027], [8.546, 9.016, 5.136], [9.828, 3.76, 12.548], [6.987, 0.029, 8.488], [0.841, 7.789, 6.992], [8.214, 6.169, 5.366], [1.482, 3.083, 5.762], [5.244, 6.238, 10.148], [6.278, 7.981, 12.402], [6.249, 7.796, 6.055], [5.566, 3.624, 7.01], [1.934, 5.246, 9.194], [6.521, 6.376, 12.419], [0.709, 0.457, 9.559], [2.477, 4.132, 6.53], [10.492, 2.224, 7.705], [1.041, 1.61, 12.722], [6.079, 8.514, 10.848], [3.533, 8.195, 10.795], [4.719, 4.532, 12.168], [5.664, 2.043, 7.323], [4.088, 3.887, 6.382], [4.992, 8.235, 8.382], [3.588, 8.922, 12.28], [6.736, 4.058, 5.962], [0.43, 5.63, 9.744], [9.41, 3.754, 5.779], [3.674, 0.369, 21.85], [8.667, 0.576, 19.775], [2.261, 5.626, 22.335], [2.762, 9.002, 20.24], [7.992, 9.137, 20.228], [8.882, 2.128, 23.815], [8.884, 9.123, 23.816], [2.55, 5.648, 20.174], [1.146, 0.377, 22.05], [6.397, 3.878, 22.05], [0.824, 9.127, 23.862], [6.382, 8.962, 17.987], [10.178, 0.376, 23.442], [10.08, 2.047, 20.075], [8.348, 8.125, 17.797], [2.262, 9.126, 22.335], [6.635, 1.658, 15.826], [8.883, 5.628, 23.817], [4.817, 10.362, 17.604], [0.109, 3.912, 16.366], [8.779, 10.346, 16.051], [7.35, 4.46, 18.338], [0.402, 3.841, 18.489], [7.649, 2.251, 20.251], [4.079, 7.382, 19.844], [1.204, 5.965, 18.629], [8.925, 7.371, 21.858], [3.632, 9.124, 23.808], [8.926, 0.372, 21.859], [0.823, 2.127, 23.863], [0.919, 1.683, 18.618], [9.307, 4.802, 15.086], [8.995, 3.767, 19.567], [6.398, 0.379, 22.05], [3.672, 3.873, 21.852], [1.144, 3.876, 22.047], [4.925, 7.376, 23.437], [10.024, 5.655, 19.793], [7.514, 9.127, 22.343], [2.26, 2.127, 22.334], [9.933, 2.453, 14.78], [6.071, 2.126, 23.863], [5.498, 8.07, 16.44], [0.255, 7.801, 18.606], [10.197, 10.499, 18.478], [4.925, 0.375, 23.435], [10.178, 3.876, 23.441], [1.438, 1.66, 14.737], [2.354, 2.107, 20.102], [1.147, 7.376, 22.049], [6.398, 7.378, 22.052], [3.811, 3.596, 19.645], [4.925, 3.876, 23.436], [6.072, 5.626, 23.864], [1.015, 2.05, 16.705], [9.986, 9.031, 16.905], [5.099, 5.167, 19.882], [7.512, 2.127, 22.342], [3.63, 2.124, 23.805], [3.632, 5.628, 23.807], [0.825, 5.625, 23.862], [10.177, 7.375, 23.441], [5.234, 9.13, 19.712], [9.05, 7.435, 19.666], [3.674, 7.372, 21.85], [4.872, 1.995, 19.613], [7.659, 5.858, 20.28], [8.922, 3.875, 21.859], [7.513, 5.627, 22.344], [6.072, 9.128, 23.863], [3.911, 0.227, 19.618], [7.361, 0.341, 18.184], [2.242, 8.727, 13.121], [0.978, 5.642, 16.752], [4.9, 3.741, 15.128], [5.37, 1.685, 13.238], [2.919, 8.835, 15.983], [3.323, 1.089, 15.311], [3.167, 7.082, 18.076], [4.868, 8.376, 13.127], [0.919, 10.311, 15.309], [10.223, 9.654, 12.901], [0.798, 9.003, 14.132], [8.991, 8.863, 12.016], [3.386, 10.439, 16.587], [6.007, 7.023, 18.723], [3.895, 2.359, 11.07], [8.036, 1.25, 16.772], [3.455, 4.316, 15.944], [6.088, 2.654, 14.518], [1.984, 3.71, 15.167], [2.419, 0.556, 9.906], [3.876, 7.438, 16.459], [3.627, 6.019, 15.512], [8.992, 2.525, 17.529], [2.476, 0.348, 18.101]]}, "structure_after_r2SCAN": {"cell_angstrom": [10.5, 10.5, 29.0], "elements": "O O O Si O O Si O O Si Si Si O O Si Si O Si O Si O Si Si Si O O Si O Si O O O Si Si O O Si O O Si O O Si O O O O O O O O O O Si O Si Si O O Si O O O O O O O O Si O O O O Hf Hf O O O O O O O O Hf Hf O O Hf O O O Hf O O O O Hf Hf O O O O Hf O Hf O O O Hf O Hf Hf O O O O O Hf Hf Hf O O O Hf Hf O O Hf O Hf O O O Hf O Hf O O O O Hf O Hf O O O O O O O O O O O Ge Ge Ge O O Ge Ge Ge O Ge Ge O O O", "tags": "011011110011110001000010000011011101011110111101000011001110011110001010212112212221211212111111112222111222212212111221122122111222221121122211111111111111111111111111", "positions_angstrom": [[9.99, 1.163, 5.333], [6.276, 1.039, 10.775], [0.094, 7.731, 15.09], [6.334, 0.602, 7.123], [10.144, 8.095, 9.276], [7.506, 3.119, 13.602], [9.076, 3.432, 13.928], [3.407, 3.862, 17.572], [8.33, 4.993, 7.826], [7.31, 4.896, 9.09], [10.372, 1.833, 9.282], [4.944, 7.764, 9.908], [8.415, 9.841, 10.692], [0.485, 2.952, 10.296], [10.016, 8.405, 7.714], [2.273, 7.023, 6.943], [2.165, 5.665, 6.045], [5.895, 5.29, 11.356], [5.89, 4.426, 8.409], [10.462, 2.546, 6.122], [2.137, 4.033, 8.114], [7.879, 7.685, 5.9], [3.355, 3.892, 11.47], [8.198, 4.75, 6.209], [9.816, 9.944, 7.213], [5.176, 10.099, 6.571], [4.969, 8.501, 6.793], [7.59, 0.715, 6.104], [4.935, 1.25, 11.648], [8.191, 6.187, 9.779], [8.616, 7.689, 7.337], [3.736, 0.377, 8.816], [0.675, 2.99, 11.943], [9.7, 6.725, 10.069], [2.608, 6.528, 8.468], [6.94, 4.281, 10.6], [9.007, 10.452, 5.888], [1.99, 3.919, 12.29], [3.007, 4.854, 10.266], [7.592, 0.483, 9.928], [3.743, 0.007, 11.637], [3.49, 7.952, 6.348], [6.689, 5.313, 18.951], [9.632, 7.273, 11.598], [8.79, 1.59, 9.616], [7.545, 8.671, 13.031], [8.546, 9.016, 5.136], [9.817, 3.673, 12.478], [6.987, 0.029, 8.488], [0.841, 7.789, 6.992], [8.214, 6.169, 5.366], [1.482, 3.083, 5.762], [5.286, 6.19, 10.118], [6.251, 7.98, 12.399], [6.249, 7.796, 6.055], [5.566, 3.624, 7.01], [1.915, 5.254, 9.184], [6.417, 6.362, 12.446], [0.926, 0.578, 9.666], [2.477, 4.132, 6.53], [10.492, 2.224, 7.705], [1.186, 1.58, 12.536], [6.097, 8.473, 10.828], [3.555, 8.115, 10.721], [4.738, 4.413, 12.101], [5.664, 2.043, 7.323], [4.088, 3.887, 6.382], [4.992, 8.235, 8.382], [3.545, 8.883, 12.163], [6.736, 4.058, 5.962], [0.42, 5.652, 9.726], [9.41, 3.754, 5.779], [3.865, 0.148, 21.676], [8.821, 0.348, 19.602], [2.452, 5.405, 22.161], [2.942, 8.788, 20.044], [8.183, 8.91, 20.058], [9.073, 1.906, 23.64], [9.075, 8.902, 23.642], [2.738, 5.431, 19.999], [1.337, 0.155, 21.875], [6.588, 3.656, 21.876], [1.015, 8.906, 23.687], [6.533, 8.72, 17.783], [10.369, 0.154, 23.268], [10.234, 1.818, 19.897], [8.489, 7.87, 17.648], [2.453, 8.905, 22.161], [6.743, 1.322, 15.608], [9.074, 5.406, 23.643], [4.966, 10.123, 17.389], [0.158, 3.696, 16.235], [8.877, 10.062, 15.893], [7.591, 4.287, 18.126], [0.511, 3.611, 18.323], [7.81, 2.032, 20.068], [4.24, 7.183, 19.668], [1.369, 5.704, 18.461], [9.116, 7.149, 21.683], [3.823, 8.902, 23.634], [9.117, 0.15, 21.684], [1.015, 1.906, 23.688], [1.075, 1.47, 18.456], [9.263, 4.565, 15.043], [9.15, 3.555, 19.442], [6.589, 0.157, 21.875], [3.864, 3.652, 21.678], [1.336, 3.655, 21.873], [5.117, 7.155, 23.262], [10.222, 5.433, 19.662], [7.705, 8.906, 22.168], [2.451, 1.906, 22.16], [10.012, 2.256, 14.606], [6.263, 1.905, 23.689], [5.644, 7.805, 16.234], [0.413, 7.556, 18.43], [10.349, 10.277, 18.292], [5.116, 0.154, 23.261], [10.369, 3.654, 23.267], [1.544, 1.473, 14.6], [2.511, 1.886, 19.933], [1.338, 7.154, 21.874], [6.59, 7.156, 21.877], [3.964, 3.39, 19.494], [5.117, 3.654, 23.262], [6.263, 5.404, 23.69], [1.132, 1.867, 16.535], [10.109, 8.779, 16.792], [5.308, 4.888, 19.668], [7.703, 1.906, 22.167], [3.822, 1.903, 23.631], [3.824, 5.406, 23.632], [1.016, 5.404, 23.687], [10.369, 7.154, 23.267], [5.409, 8.922, 19.512], [9.225, 7.198, 19.523], [3.866, 7.15, 21.676], [5.019, 1.789, 19.388], [7.825, 5.636, 20.098], [9.114, 3.653, 21.684], [7.704, 5.406, 22.169], [6.263, 8.907, 23.689], [4.085, 0.015, 19.432], [7.496, 0.101, 18.025], [2.187, 8.651, 12.935], [1.081, 5.406, 16.576], [5.032, 3.545, 15.186], [5.258, 1.621, 13.142], [3.045, 8.622, 15.791], [3.423, 0.861, 15.115], [3.325, 6.863, 17.893], [4.844, 8.495, 13.057], [1.017, 10.132, 15.211], [10.208, 9.655, 12.871], [0.799, 8.872, 14.02], [8.968, 8.85, 12.023], [3.52, 10.217, 16.404], [6.157, 6.803, 18.552], [3.767, 2.312, 10.967], [8.151, 0.981, 16.596], [3.497, 4.148, 15.827], [6.128, 2.449, 14.457], [2.095, 3.496, 14.981], [2.644, 0.737, 9.97], [4.005, 7.229, 16.277], [3.706, 5.822, 15.314], [9.1, 2.264, 17.332], [2.633, 0.156, 17.912]]}, "run_times": ["melt and quench of 2 cells with the learned potential PET-MAD, 64 runs (168 atoms): 2,081 to 5,471 s each on 4 vCPUs (AMD EPYC, Intel Xeon).", "r²SCAN relaxation, 127 runs (168 atoms): 105 to 749 s each on 16 vCPUs (AMD EPYC, Intel Xeon).", "HSE06 single point, 4 runs (168 atoms): 431 to 1,491 s each on 16 vCPUs (AMD EPYC, Intel Xeon)."]}